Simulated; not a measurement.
{"formula": "LiMo6Cl13", "space_group": "P-1", "property": "effective masses", "method": {"name": "r²SCAN+U without spin–orbit coupling or phonons, as the bare bands' conductivity masses, averaged over each edge's carriers at 300 K", "program": "The DFT code and BoltzTraP2 26.3.1"}, "notes": ["A carrier's mass is the harmonic mean over directions.", "The distance to the next band is the least at one k-point, among the states within 0.1 eV of the edge.", "A density-of-states mass gives the effective density of states at 300 K, and can lie under the conductivity mass where a band isn't parabolic.", "Values are capped at 50 mₑ. A heavier mass is only rough, and the interpolation's noise can make it far too light.", "Coordinates of k are in the reciprocal axes of the conventional cell.", "The remaining notes are on the crystal's structure and ground state.", "A U works against bonds between atoms of Mo or W, and favours moments in their place. There are such bonds in this crystal, whose energy above the hull may therefore be much too high, unless the competing phases have them too.", "In our tests on five chlorides and bromides, the gap in r²SCAN with a U was up to 1.5 eV too narrow."], "caution": "Some of these results are doubtful; see the notes after them.", "values": {"electron_mass_mₑ": "over 50", "electron_masses_by_direction_mₑ": {"at 4° from [011]": "over 50", "at 24° from b": "over 50", "at 3° from the normal to the bc plane": "over 50"}, "electron_density_of_states_mass_mₑ": 22, "effective_density_of_conduction_states_at_300_K_per_cm3": 2.6e+21, "conduction_bottom_at": "Γ", "distance_to_the_next_conduction_band_eV": 0.02, "hole_mass_mₑ": 24, "hole_masses_by_direction_mₑ": {"at 4° from [011]": 12, "at 23° from [1−11]": 38, "at 6° from [110]": "over 50"}, "hole_density_of_states_mass_mₑ": 14, "effective_density_of_valence_states_at_300_K_per_cm3": 1.4e+21, "valence_top_at": "near k = (0.18, 0.36, −0.37)", "distance_to_the_next_valence_band_eV": 0.0}, "structure": {"cell": {"a": 9.209, "b": 9.178, "c": 14.057, "alpha": 98.14, "beta": 108.66, "gamma": 102.86}, "sites": [["Li", "2i", 0.0842, 0.328, 0.262], ["Mo", "2i", 0.317, 0.0363, 0.4184], ["Mo", "2i", 0.3355, 0.4164, 0.0409], ["Mo", "2i", 0.3642, 0.5751, 0.9053], ["Mo", "2i", 0.3946, 0.7938, 0.4675], ["Mo", "2i", 0.4389, 0.0297, 0.6118], ["Mo", "2i", 0.4461, 0.3217, 0.9025], ["Cl", "2i", 0.0766, 0.0855, 0.3106], ["Cl", "2i", 0.121, 0.3088, 0.0989], ["Cl", "2i", 0.1598, 0.3195, 0.8548], ["Cl", "2i", 0.1646, 0.8652, 0.4996], ["Cl", "2i", 0.188, 0.6709, 0.7763], ["Cl", "2i", 0.2648, 0.6645, 0.0412], ["Cl", "2i", 0.2558, 0.5198, 0.4184], ["Cl", "2i", 0.2817, 0.8089, 0.2836], ["Cl", "2i", 0.3624, 0.2563, 0.5577], ["Cl", "2i", 0.3652, 0.0735, 0.7697], ["Cl", "2i", 0.4196, 0.175, 0.0356], ["Cl", "2i", 0.4861, 0.2049, 0.3455], ["Cl", "2i", 0.4778, 0.4822, 0.7776]], "relaxed_in": "r²SCAN+U (U = 2.7 eV on Mo)", "starting_structure": "a calculated one from the Materials Project"}, "ground_state": {"method": "r²SCAN+U", "program": "dft", "energy_above_hull_meV_per_atom": 289, "magnetic_order": "none"}, "notes_on_the_results": {"notes": ["The conduction band comes within 0.02 eV of its bottom at a point near k = (0.18, 0.36, −0.37) too.", "Electrons, whose edge lies at Γ: 430 mₑ at 4° from [011], 2500 at 24° from b and 5100 at 3° from the normal to the bc plane, with a harmonic mean of 1000. Their band comes within 0.02 eV of that edge at a point near k = (0.18, 0.36, −0.37), where the gap counts as direct. Their density-of-states mass, with all bands and valleys, is 22.0 mₑ. At the edge's own wavevector, the next band lies 0.02 eV higher. Among the states within 0.1 eV of the edge, that vertical distance is no smaller.", "Holes, whose edge lies at a point near k = (0.18, 0.36, −0.37): 12.4 mₑ at 4° from [011], 38.1 at 23° from [1−11] and 53 at 6° from [110], with a harmonic mean of 23.9. Their density-of-states mass, with all bands and valleys, is 14.4 mₑ. At the edge's own wavevector, the next band lies 0.06 eV lower. Among the states within 0.1 eV of the edge, that vertical distance falls to zero.", "HSE06 puts the valence top at zone-boundary point k = (0, 0.5, −0.5), so the holes' masses may differ from these.", "The interpolation failed our checks on a uniform k-mesh of 72 points, so these masses are from one of 160, with any finer points near the band edges.", "The remaining notes are on the crystal's structure and ground state.", "The crystal's relaxation moved far from the starting structure.", "The lowest calculated mixture of competing phases rests on the fitted energy of Mo, with which that metal's compounds are usually off by 0.1 eV for each of its atoms, and seldom by over 0.3. Alloys and other metal-rich compounds of Mo are left out in r²SCAN+U, and one of them might lower the mixture."], "on_the_method": {"known_error": "We have no test on bands as narrow as its electrons' and holes', whose masses depend strongly on the functional and the U, and whose real carriers often hop as small polarons."}}, "run_times": {"this_property": ["r²SCAN+U single point with band energies, 12 runs (40 atoms, 48 k-points): from 28 s (bands at 2 k-points) to 3.7 min (bands at 294 k-points) on 16 vCPUs, summing to 25 min.", "BoltzTraP2, band interpolation and Boltzmann transport, 2 runs (40 atoms, 31 bands): 7 s (96 irreducible k-points) and 19 s (889 irreducible k-points) on 4 vCPUs (AMD EPYC).", "Together these used 6.6 vCPU-hours."]}}